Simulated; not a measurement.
{"formula": "Tl2ThAs2O6", "space_group": "C2/m", "property": "band gap", "method": {"name": "HSE06, without phonons or spin–orbit coupling, but for the values that name the coupling", "program": "dft", "known_error": "In our tests on 56 compounds of Tl, Pb or Bi, HSE06 without spin–orbit coupling missed the measured gap by 0.5 eV on average, and was usually too wide."}, "notes": ["HSE06's band edges were sought on its k-mesh, at points where the ground state's bands lie at or near their edges, and where its own levels pointed to a narrower gap. So a place that symmetry doesn't fix is usually taken from those bands, and is only rough.", "The change that spin–orbit coupling makes to the gap is from HSE06 made self-consistent with it.", "In our tests on 16 gaps under 4 eV, HSE06 with the coupling was 0.2 eV narrower than measured on average, and it can be 1 eV narrower in an ionic crystal.", "Coordinates of k are in the reciprocal axes of the conventional cell."], "values": {"band_gap_eV": 3.45, "gap_type": "indirect", "valence_top_at": "zone-boundary point k = (1, 0, 0)", "conduction_bottom_at": "zone-boundary point k = (0.5, 0.5, 0)", "least_direct_gap_eV": 3.62, "least_direct_gap_at": "near k = (0.99, 0.3, 0.03)", "band_gap_with_spin_orbit_eV": 3.27, "least_direct_gap_with_spin_orbit_eV": 3.45}, "structure": {"cell": {"a": 10.494, "b": 6.055, "c": 6.874, "beta": 100.65}, "sites": [["Tl", "4i", 0.3095, 0, 0.797], ["Th", "2a", 0, 0, 0], ["As", "4i", 0.3711, 0, 0.3067], ["O", "4i", 0.2099, 0, 0.1708], ["O", "8j", 0.0661, 0.2799, 0.8157]], "relaxed_in": "r²SCAN+rVV10", "starting_structure": "a calculated one from the Alexandria database"}, "ground_state": {"method": "r²SCAN+rVV10", "program": "dft", "energy_above_hull_meV_per_atom": 68, "band_gap_eV": 2.77, "band_gap_with_spin_orbit_eV": 2.6, "magnetic_order": "none"}, "run_times": {"this_property": ["HSE06 single point with band energies, 2 runs (11 atoms, bands at 4 k-points): 16 s (18 k-points) and 20 s (48 k-points) on 16 vCPUs (Intel Xeon).", "HSE06+SOC single point with band energies (11 atoms, 18 k-points, bands at 4 k-points): 1.8 min on 16 vCPUs (Intel Xeon).", "Together these used 39 vCPU-minutes."]}}